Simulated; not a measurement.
{"formula": "C17H15CdNO6", "space_group": "C2/c", "property": "point defect", "of": {"defect": "F on O's site", "site": ["O", "8f", 0.2464, 0.3433, 0.2469]}, "method": {"name": "r²SCAN+rVV10 supercell at one k-point, searched from several starting structures in PBEsol, corrected for its size, and set against HSE06's band edges", "program": "VASP 6.6.1, with our DFT code for the band edges and the permittivity, and pydefect 0.10.1 for the correction"}, "notes": ["Only the nearest neighbours are listed, so longer bonds may be left out.", "The remaining notes are on the crystal's structure and ground state.", "The gap in r²SCAN+rVV10 is typically 20 to 30% too narrow, by our tests."], "caution": "Some of these results are doubtful; see the notes after them.", "values": {"stable_charges": null, "transition_levels": null, "formation_energy_with_fermi_level_at_valence_band_top_eV": null, "formation_energy_with_fermi_level_in_mid_gap_eV": null}, "structure": {"cell": {"a": 10.053, "b": 20.693, "c": 7.569, "beta": 107.81}, "sites": [["N", "4e", 0, 0.2457, 0.25], ["H", "4e", 0, 0.8518, 0.25], ["H", "8f", 0.0226, 0.256, 0.5958], ["H", "8f", 0.0243, 0.453, 0.5953], ["H", "8f", 0.1355, 0.4135, 0.9135], ["H", "8f", 0.1364, 0.2963, 0.9134], ["H", "8f", 0.2048, 0.0295, 0.2151], ["H", "8f", 0.2142, 0.2413, 0.3188], ["H", "8f", 0.2253, 0.1223, 0.3326], ["Cd", "4e", 0, 0.3556, 0.25], ["C", "4e", 0, 0.0396, 0.25], ["C", "4e", 0, 0.1105, 0.25], ["C", "4e", 0, 0.9041, 0.25], ["C", "8f", 0.0213, 0.4118, 0.8545], ["C", "8f", 0.0222, 0.2976, 0.8542], ["C", "8f", 0.1146, 0.0051, 0.2326], ["C", "8f", 0.1157, 0.0621, 0.7342], ["C", "8f", 0.12, 0.2124, 0.2893], ["C", "8f", 0.1244, 0.1458, 0.2925], ["C", "8f", 0.2428, 0.0969, 0.7223], ["O", "8f", 0.0298, 0.3545, 0.5799], ["O", "8f", 0.1619, 0.4363, 0.3128], ["O", "8f", 0.2464, 0.3433, 0.2469]], "relaxed_in": "r²SCAN+rVV10", "starting_structure": "a measured one from the Crystallography Open Database"}, "ground_state": {"method": "r²SCAN+rVV10", "program": "our DFT code", "energy_above_hull_meV_per_atom": 193, "magnetic_order": "none"}, "notes_on_the_results": {"notes": ["Charges from +1 to −1 were calculated, in a supercell of 160 atoms whose images lie 10.1 Å apart. There, at one mean-value k-point, away from Γ, VASP relaxed twelve defect structures with PBEsol, and then, with r²SCAN+rVV10, the best at each charge that the defect held. A relaxation stops, often at its first step in the second functional, once it is predicted to gain under 4 meV more in the first or 8 meV in the second, and that gain is counted. One that runs out of steps may have up to 50 meV left. The size correction (after Kumagai and Oba) uses a static permittivity of 3.2 to 4.3 by axis. Of three sites it is on the one that is lowest at a charge of +1, by 0.02 and 1.91 eV in PBEsol. Its other charges were started only there, and on another site its levels may differ.", "The band edges are HSE06's, by our DFT code, 4.3 eV apart. Aligned by the mean electrostatic potential, HSE06's valence-band top lies 0.53 eV below r²SCAN+rVV10's, and its conduction-band bottom 0.39 eV above r²SCAN+rVV10's, whose gap is 3.35 eV with the supercell's settings. Unless it is said below, a deep level stays put while those edges move, so its depth changes by that edge's shift.", "The defect's levels aren't settled, since at a charge of −1 a run didn't finish or didn't settle.", "The study goes on without counting those runs of the defect, so none of the numbers below is settled. As the Fermi level rises through the gap, the defect's charge goes from +1 to 0. (+1/0) lies 2.62 eV above the valence-band top and 1.65 eV below the conduction-band bottom. A missing state could only deepen the donor level.", "At a charge of +1, it has 1 C at 1.38 Å, where O had 1 C at 1.26 Å. At a charge of 0, with one unpaired electron and 70% of the atoms' spin on four C and one O, it has 1 C at 1.43 Å, where O had 1 C at 1.26 Å, and lies 0.3 Å off the site.", "Formation energy, not settled: 1.75 eV with the Fermi level in mid-gap (−0.39 eV at the valence-band top and 2.23 eV at the conduction-band bottom), with chemical potentials, counted from the elements at 0 K, of −3.89 eV for F and −2.56 eV for O, in equilibrium with elemental C, solid CH₄ from the Materials Project, solid H₂O from the Materials Project, solid NH₃·H₂O and solid NH₄F from the Materials Project. By these energies the crystal can't form from H₂, N₂ and O₂ at 1000 K and 1 bar (−0.71 eV for H, −1.03 eV for N and −1.10 eV for O), so, of the growths that its competing phases allow, the one that needs the least of those gases is taken, whether or not it is the best. Where the energy is below zero, the defect would form until it had moved the Fermi level. These energies put the crystal 193 meV per atom above its competing phases of other formulas, so it is taken as level with them, which narrows the chemical potentials' range or fixes them.", "At a charge of 0 the defect can capture a hole from the valence-band top, which frees 2.62 eV. Its luminescence isn't settled, since its levels aren't, so these numbers are only for information. The atoms then move, by 1.5 amu^½ Å in mass-weighted distance, and give 0.39 eV to phonons, so the emission peaks at 2.23 eV. Of that relaxation, 0.09 eV is the correction for the cell's size, mostly for the ions' polarisation beyond it. The motion and its forces are only those within the cell. By the forces that set off that motion, the phonons' mean energy is 150 meV, and so the Huang–Rhys factor is 2.6. That makes the band 0.57 eV wide at half its height in the cold, and 0.57 eV at 300 K. The two states' parabolas cross 3.2 eV up, which is the classical barrier to capture without light. Any error in HSE06's gap passes into these energies.", "At a charge of −1 at least one starting structure didn't settle, or rearranged the whole cell, and is left out. At a charge of −1 the extra electrons spread widely from each of the search's usual starting structures that settled in PBEsol, whose conduction band lies too low. A DX centre isn't ruled out."], "on_the_method": {"known_error": "Twenty donors' levels were 0.15 eV from measured ones on average, but the seven deeper than 0.1 eV were 0.4 off and the worst 1.4; formation energies were 0.5 eV off for Schottky and Frenkel pairs, nearly all in halides, and a like calculation of neutral oxygen vacancies was 0.8 eV off."}}, "run_times": {"this_property": ["Our DFT code, r²SCAN single point, 2 runs (80 atoms): 12 s (20 k-points) and 19 s (60 k-points) on 16 vCPUs (AMD EPYC).", "Our DFT code, r²SCAN single point with band energies, 4 runs (80 atoms): from 16 s (24 k-points, bands at 4 k-points) to 34 s (20 k-points, bands at 46 k-points) on 16 vCPUs, summing to 98 s.", "Our DFT code, HSE06 single point with band energies (80 atoms, 9 k-points, bands at 2 k-points): 3.3 min on 32 vCPUs (Intel Xeon).", "Our DFT code, r²SCAN DFPT Γ-point phonons, permittivity and Born charges with their ground state (80 atoms, 20 k-points, further k-points of its own for the field's response): 5.7 min on 16 vCPUs (Intel Xeon).", "pydefect, finite-size charge corrections, 10 runs: 2 to 3 s each on 4 vCPUs (AMD EPYC), summing to 22 s.", "Its runs, timed or not, include those on the perfect crystal, and any on an element, but not those behind its hull of competing phases."]}}